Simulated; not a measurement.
{"fragment": "W(CH2)(CH3)", "formula": "WC2H5", "face": "W(110)", "about": "Part of a network of reactions for the thermal atomic layer deposition of W on itself. The slab was cut from the crystal at rev-vdW-DF2's lattice (a = 3.172 Å), and is 6.7 Å thick, with its lowest 50% of atoms held. In rev-vdW-DF2's tests of this slab with Cl, CO and an adatom, a finer k-mesh than the energies' moved an energy of adsorption by up to 0.04 eV (2.1%), a wider cell (where the site was the same) by 0.010 eV (0.5%), and more held layers by 0.02 eV (0.8%), where the percentages are of those energies' mean size.", "method": "Plane-wave PAW DFT. rev-vdW-DF2 made the structures and vibrations, from starts that learned potentials proposed, and r²SCAN+rVV10, optB88-vdW and RPBE are single points on those structures. optB88-vdW is close kin to rev-vdW-DF2, so their agreement shows little, and RPBE has no dispersion, so it binds large fragments too weakly. A star marks what is adsorbed. Each fragment is alone in its cell on a clean face, where a film that grows is crowded and rough. Energies are electronic, with no zero-point energy unless they say so. The slab is W64, with its lowest 32 atoms held, in a cell of 1.14 nm² by 25 Å, with a dipole correction. Its k-mesh is 3×3 for structures and 3×3 for energies, which are extrapolated from a Gaussian smearing of 0.2 eV. Each energy had a search for lower electronic states. rev-vdW-DF2's also tested for a magnet, and the other methods have spin only where it found one. Free molecules and solids were relaxed in rev-vdW-DF2 too, in cells and meshes of their own, and each method has one cutoff for them and the slab. Atoms count as bonded within 1.22 times the sum of their covalent radii plus 0.1 Å, and hollows of different stacking aren't told apart. Wavenumbers are with the slab held still, so by the reduced mass the stretch of a bond to one of its atoms is too low, by up to about half where that atom is much the lighter.", "search": "The learned potential PET-MAD relaxed 112 starts, which were made by docking it at random sites. It then tried 64 changes to the lowest. Another learned potential relaxed 144 more starts. DFT relaxed 5 of the proposed structures.", "known_errors": ["Against 9 binding energies of H, O and small molecules on Ru, Rh and Ir, derived from measurements, the mean absolute error was 0.33 eV (29% of the mean size) in rev-vdW-DF2, 0.49 (43%) in r²SCAN+rVV10, 0.33 (29%) in optB88-vdW and 0.29 (25%) in RPBE. In rev-vdW-DF2, all of them were too strong. RPBE's error is mostly that of NH₃ and two alkanes, which it binds too weakly or not at all. In rev-vdW-DF2, 7 differences between them of over 0.2 eV (0.61 on average) were 25% off, and 100% had the right sign. So rev-vdW-DF2 missed our pass mark (0.2 eV and 25%, with differences under 50% off and 85% right in sign). Trends between faces are barely tested. No measured case had a halogen, a precursor or a large ligand, or was on Mo or a compound.", "In all 26 whole reactions that were checked against tabulated enthalpies (of metal halides, carbonyls and RuO₄), all four methods put the way from the gaseous precursor to the film too far uphill, by a mean 1.6 to 1.9 eV a molecule (47% to 57% of the mean size). Their spread doesn't show this error, and how it's shared among the steps is unknown.", "A random 75 early fragments were searched again, about three times as hard and from another seed. In rev-vdW-DF2 that found a state over 0.1 eV lower (3% of a mean formation energy) in 6 of them, by at most 0.8 eV. The larger ones among them had had about 50 to 65 starts on PET-MAD, where later ones have 112."], "first_starts_that_became_something_else_on_PET-MAD": {"W(CH3)(CH)* + H*": 6, "W(CH3)* + CH2*": 5, "W(C2H5)*": 1, "W(CH2)2* + H*": 1, "others": 1}, "formation_energy_eV": {"reaction": "W(solid) + 2 CH4(g) → W(CH2)(CH3)* + 1.5 H2(g)", "rev-vdW-DF2": 1.4, "r²SCAN+rVV10": 1.3, "optB88-vdW": 1.47, "RPBE": 2.25, "range": "0.95 eV, 59% of their mean size (0.17 eV without RPBE)", "signs": "agree"}, "in_rev-vdW-DF2": {"bonded": "W to 4 W; C to 3 W; H to 1 W (×2); C to 1 W", "bonds_to_the_slab_Å": {"W1–W(s)": [2.48, 2.56, 2.8, 3.13], "C2–W(s)": [2.22, 2.34, 2.39], "H4–W(s)": [2.04], "C5–W(s)": [2.5], "H8–W(s)": [2.12]}, "own_bonds_Å": {"W1–C2": 2.21, "C2–H3": 1.11, "C2–H4": 1.2, "W1–C5": 2.13, "C5–H6": 1.11, "C5–H7": 1.1, "C5–H8": 1.15}, "bader_charge_e": -0.89, "bader_charges_e": {"W1": 0.5, "C2": -0.91, "H3": 0.07, "H4": -0.07, "C5": -0.52, "H6": 0.03, "H7": 0.03, "H8": -0.02}, "work_function_eV": {"clean": 5.02, "with_it": 4.23}, "d_band_centre_of_the_bonded_atoms_when_clean_eV": 0.0, "largest_move_of_a_slab_atom_Å": 0.15, "wavenumbers_cm-1": "73 103 150 163 255 297 337 371 425 453 520 544 578 619 725 1237 1243 1304 1365 2006 2384 2888 2891 2962", "poses_and_their_eV_above_it_on_the_structures_mesh": [["W to 4 W; C to 3 W; H to 1 W (×2); C to 1 W", 0.0], ["W to 4 W; C to 1 W (×2); H to 1 W", 0.04], ["W to 4 W; C to 3 W; H to 1 W", 0.16]], "structure_Å": "W1 0.00 0.00 1.97; C2 0.46 -2.13 1.63; H3 0.24 -2.87 2.42; H4 1.51 -1.66 1.98; C5 -1.56 1.28 2.65; H6 -1.02 2.05 3.24; H7 -2.20 0.66 3.30; H8 -2.32 1.93 2.07; W(s) -0.82 -1.29 0.02; W(s) -1.67 1.32 0.15; W(s) 2.07 -1.35 0.04; W(s) 1.10 1.28 0.05; W(s) 0.20 -3.85 0.06"}, "run_times": ["a search for a fragment's poses with the learned potential PET-MAD (72 atoms): 289 s on 16 vCPUs (AMD EPYC).", "relaxations with a learned potential, and not DFT (72 atoms): 26 s on one shared H100.", "rev-vdW-DF2 relaxation of a slab, 6 runs (64 to 72 atoms): 78 to 609 s each on 16 vCPUs (AMD EPYC, Intel Xeon).", "rev-vdW-DF2 single point on a slab, with a search for lower electronic states, 4 runs (64 to 72 atoms): 122 to 973 s each on 16 vCPUs (AMD EPYC, Intel Xeon).", "r²SCAN+rVV10 single point on a slab, with a search for lower electronic states, 2 runs (64 to 72 atoms): 151 to 644 s each on 16 vCPUs (AMD EPYC, Intel Xeon).", "optB88-vdW single point on a slab, with a search for lower electronic states, 2 runs (64 to 72 atoms): 45 to 71 s each on 16 vCPUs (AMD EPYC, Intel Xeon).", "RPBE single point on a slab, with a search for lower electronic states, 2 runs (64 to 72 atoms): 29 to 54 s each on 16 vCPUs (AMD EPYC, Intel Xeon).", "rev-vdW-DF2 force constants of an adsorbate by finite differences in the DFT code, 2 runs (72 atoms): 1,316 to 2,508 s each on 16 vCPUs (Intel Xeon)."]}